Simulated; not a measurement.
{"series": "Ti(CH3)Cl3* → TiCl3* + CH3* on γ-TiAl(110)", "what_changes": "the layer that covers the face", "about": "These values are gathered from the members' own records, and the series may have further members that aren't given here. A pair of members is compared in the methods that have both. The methods disagree on it if two put it in opposite orders, each by more than any stated margin, and it's otherwise too close to tell if one is within that margin. Signs are counted likewise. A percentage is null where the mean size is within the margin. Agreement between methods doesn't show that they're right.", "quantities": [{"quantity": "the top above the free molecule, in eV", "methods_and_checks": ["Plane-wave PAW DFT. rev-vdW-DF2 made the structures and vibrations, from starts that learned potentials proposed, and r²SCAN+rVV10, optB88-vdW and RPBE are single points on those structures. optB88-vdW is close kin to rev-vdW-DF2, so their agreement shows little. RPBE has no dispersion, so it binds large fragments too weakly, to the slab and to each other. A star marks what is adsorbed. Energies are electronic, with no zero-point energy unless they say so. PET-MAD ran with D3 dispersion. A covered cell keeps its whole layer, and no barrier to getting through that is counted. Against 15 barriers of small molecules on Ru, Rh, Ir and NiAl, derived from measurements (three are those of functionals that match molecular beams, one of them RPBE), the mean absolute error was 0.41 eV (46% of the mean size) in rev-vdW-DF2, 0.50 (55%) in r²SCAN+rVV10, 0.35 (39%) in optB88-vdW and 0.16 (18%) in RPBE. On average rev-vdW-DF2 put the 7 from the gas 0.56 eV (77%) too low, the 5 splittings on the surface 0.29 eV (31%) too low and the 3 recombinations 0.28 eV (22%) too high. In rev-vdW-DF2, 29 differences between them of over 0.2 eV (0.87 on average) were 58% off, and 86% had the right sign. So rev-vdW-DF2 missed our pass mark (0.2 eV and 25%, with differences under 50% off and 85% right in sign). RPBE met it. Trends between faces are barely tested. No measured case had a halogen, a precursor or a large ligand, or was on Mo or a silicide. That check is of clean faces. Among spectators only two values were checked, water's binding among O on Ru and CO's barrier to burning among O on Rh (with 0.44 of a layer, against the measured 0.5), and the mean absolute error was 0.18 eV (20% of the mean size) in rev-vdW-DF2, 0.33 (37%) in r²SCAN+rVV10, 0.18 (21%) in optB88-vdW and 0.27 (30%) in RPBE. These are too few for a pass."], "members": [{"member": "none", "rev-vdW-DF2": -1.66, "r²SCAN+rVV10": -1.74, "optB88-vdW": -1.67, "RPBE": -0.48}, {"member": "CH3CH(CH2)CH3*, 5 in the cell, or 3.7 a nm² (CH3CH(CH2)CH3 is isobutyl, C4H9)", "note": "Its own record lists doubts. ", "rev-vdW-DF2": 0.24, "r²SCAN+rVV10": 0.15, "optB88-vdW": 0.07, "RPBE": 2.64}, {"member": "C2H5*, 9 in the cell, or 6.6 a nm²", "note": "Its own record lists doubts. ", "rev-vdW-DF2": 1.21, "optB88-vdW": 1.06, "RPBE": 2.69}, {"member": "Cl*, 12 in the cell, or 8.8 a nm²", "note": "On the lowest proposed path DFT found no saddle, and its products relaxed straight back to the reactants. The path may rise further, so the barrier is a lower bound for it. Its own record lists doubts. ", "r²SCAN+rVV10": 1.22, "RPBE": 3.76}, {"member": "H*, 12 in the cell, or 8.8 a nm²", "note": "Its own record lists doubts.", "rev-vdW-DF2": -1.58, "r²SCAN+rVV10": -1.62, "optB88-vdW": -1.73, "RPBE": -0.61}, {"member": "Ti*, 26 in the cell, or 19.0 a nm²", "note": "In DFT a rough band between a minimum of the reactants and one of the products showed no saddle above both, so the top is the highest minimum on it. Its own record lists doubts. ", "r²SCAN+rVV10": -6.44, "optB88-vdW": -5.99, "RPBE": -4.2}]}]}